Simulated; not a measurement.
{"material": "amorphous In₅₇Ga₃₃Si₁₀ oxide", "nominal_atomic_percent": {"Ga": 12.94, "In": 22.35, "O": 60.78, "Si": 3.92}, "how_its_cells_were_made": "The learned potential PET-MAD-S 1.6 cooled 6 melts of about 101 atoms (starting temperature 3300 to 3500 K) at 73 to 77 K/ps, with its pressure corrected to DFT's, to 45% of their starting temperature, and then to 300 K in a few ps. VASP, in r²SCAN+rVV10 without spin, then relaxed each glass's atoms and volume at 0 K. Springs kept the hot anions from pairing. So fast a quench leaves more disorder than a real glass has, and the composition may really crystallise or unmix.", "cell": "Number 1 of 6. One cell's values scatter about the glass's.", "atoms_in_the_cell": {"Ga": 13, "In": 23, "O": 62, "Si": 4}, "structure": {"method": "A learned potential's quench, last relaxed in r²SCAN+rVV10 by our DFT code.", "cubic_cell_side_angstrom": 10.938, "positions_angstrom": {"Ga": [[9.33, 4.34, 8.33], [10.67, 8.41, 4.11], [3.3, 8.02, 3.62], [1.83, 7.95, 9.15], [3.87, 2.57, 3.09], [10.42, 10.81, 10.47], [5.22, 8.03, 1.0], [4.38, 5.59, 8.5], [10.29, 4.01, 5.68], [7.49, 4.7, 3.81], [8.85, 6.95, 6.22], [1.64, 4.99, 3.56], [0.74, 1.78, 6.97]], "In": [[6.41, 9.76, 6.71], [1.57, 4.25, 8.89], [3.26, 9.7, 6.45], [6.47, 1.37, 4.35], [8.44, 1.19, 7.98], [7.56, 9.85, 10.32], [1.42, 0.2, 4.23], [4.37, 5.58, 5.07], [8.38, 7.29, 1.69], [9.92, 2.29, 3.34], [6.67, 3.76, 7.06], [6.71, 8.32, 4.02], [2.57, 10.19, 0.18], [1.49, 2.43, 1.17], [9.89, 7.35, 9.63], [1.39, 6.49, 6.36], [10.72, 9.54, 7.27], [10.12, 4.54, 0.88], [7.06, 5.24, 10.43], [7.47, 2.17, 1.25], [4.53, 2.79, 10.09], [3.72, 5.34, 1.17], [3.81, 1.89, 6.73]], "O": [[10.48, 0.61, 7.75], [6.71, 8.57, 1.93], [1.72, 8.42, 7.22], [1.05, 0.59, 0.15], [4.88, 8.46, 7.48], [2.31, 1.53, 2.9], [8.11, 7.84, 10.55], [0.68, 3.68, 10.65], [3.65, 7.15, 9.3], [6.32, 10.27, 4.71], [7.39, 1.88, 6.22], [3.46, 4.62, 9.83], [5.48, 6.22, 0.48], [7.51, 8.08, 5.93], [6.87, 3.11, 3.08], [6.28, 4.8, 5.31], [6.52, 0.33, 0.53], [6.32, 3.33, 10.92], [1.77, 8.14, 0.18], [8.2, 5.21, 1.3], [2.17, 2.49, 7.96], [0.94, 8.3, 2.7], [0.1, 9.25, 9.45], [3.78, 7.38, 1.97], [5.53, 8.85, 10.18], [1.02, 4.68, 5.33], [9.15, 4.0, 4.24], [9.11, 8.98, 3.23], [10.82, 3.6, 7.59], [5.13, 1.28, 2.42], [4.55, 2.29, 4.83], [9.49, 2.56, 1.3], [10.46, 6.89, 0.87], [2.07, 0.61, 6.19], [7.8, 6.5, 3.6], [6.2, 5.46, 8.48], [7.63, 10.22, 8.23], [0.51, 3.77, 2.61], [2.9, 9.61, 4.39], [3.49, 4.46, 3.44], [2.34, 6.63, 4.44], [9.43, 9.98, 0.94], [10.82, 2.17, 5.31], [4.01, 0.92, 10.87], [4.95, 3.02, 8.04], [4.7, 0.08, 7.07], [8.88, 0.68, 10.01], [3.36, 5.52, 6.94], [10.72, 0.29, 2.89], [9.63, 7.83, 7.65], [0.07, 9.8, 5.23], [8.9, 5.13, 6.68], [1.69, 5.88, 1.74], [10.45, 6.98, 5.2], [3.5, 3.25, 1.18], [0.93, 6.32, 8.68], [4.25, 9.85, 1.41], [8.01, 3.14, 8.58], [9.24, 5.34, 9.8], [4.84, 7.55, 4.58], [8.23, 0.67, 2.9], [3.1, 9.53, 9.2]], "Si": [[1.03, 7.34, 1.4], [9.33, 10.46, 2.49], [5.01, 0.34, 1.12], [4.44, 8.56, 9.02]]}}, "density": {"method": "The volume that VASP's r²SCAN+rVV10 gave after the learned potential's quench.", "known_error": "It was 4% from the measured density (root mean square) in 45 oxide glasses and dense films.", "g_per_cm3": 5.9}, "thermal_conductivity": {"method": "Calculated by the harmonic theory of Allen and Feldman, in r²SCAN+rVV10 without spin, by our plane-wave PAW DFT code. That relaxed the cell's atoms again at its volume, to 0.003 eV/Å, and found its force constants by perturbation theory, at 500 eV and Γ. They were interpolated to 4×4×4 wavevectors, with the long-ranged forces of the Born charges. A mode's diffusivity sums its couplings to the others by the heat flux, and we gave that sum's delta function a Gaussian's standard deviation of 1 meV, which is four spacings of the lower half of the modes. The modes have Bose–Einstein statistics, and the structure is frozen at every temperature. Anharmonicity, the long free paths of sound waves, any electrons' heat and a film's interfaces are left out.", "known_error": "It usually reads low, and it failed its check on films. For about 55 bulk oxide glasses at room temperature, it gave a median 0.8 of the measured value, and 0.65 to 1.1 for eight in ten. About a quarter of those were measured as diffusivities, which we multiplied by our own heat capacities. For 19 oxide and nitride films the median was 0.8 too, but that range was 0.5 to 1.6, and it predicted the changes between one laboratory's films no better than assuming none. In–Zn and In–Ga–Zn oxides read 0.45 to 0.75, and no oxide of Hf or Zr could be checked. Other temperatures are nearly unchecked, and the cold values can be much lower still, as Si₃N₄'s was at 100 K.", "at_300_k_w_per_m_k": 0.707, "along_x_y_and_z_at_300_k_w_per_m_k": [0.702, 0.717, 0.701], "by_temperature_w_per_m_k": {"100 K": 0.407, "150 K": 0.53, "200 K": 0.612, "250 K": 0.668, "300 K": 0.707, "400 K": 0.754, "500 K": 0.78, "600 K": 0.795}}, "dielectric_response": {"method": "Perturbation theory in r²SCAN+rVV10 by our DFT code, on a shifted 2×2×2 mesh, with the ions' part from the harmonic modes at Γ. One soft mode can dominate that part in a cell.", "known_error": "These weren't themselves checked against measurements. In 356 oxide cells both constants were a median 2% above those of a method in VASP, whose static constant erred by about 25% against measured oxides. That one was 1.6 to 1.8 times too high for five of nine films with much La or Zr, and only 0.4 to 0.6 of the four highest measured constants, those of Nb₂O₅, SrTa₂O₆, LaLuO₃ and a bismuth borate.", "electronic_dielectric_constant": 3.91, "static_dielectric_constant": 12.1, "mean_born_charges_e": {"Ga": 2.97, "In": 3.23, "O": -2.03, "Si": 3.27}}, "run_times": ["r²SCAN+rVV10 relaxation, perturbation theory with a field and Allen–Feldman sums in our DFT code (102 atoms): 683 s on 16 vCPUs (AMD EPYC)."]}